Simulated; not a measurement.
{"formula": "In2Sn2Te5", "space_group": "C2/m", "property": "spin–orbit splittings at the band edges", "method": {"name": "r²SCAN with spin–orbit coupling", "program": "dft", "known_error": "In our tests on 11 semiconductors with no atom heavier than tellurium, r²SCAN's split-off energies were typically 5% under the measured ones (in Carrier and Wei, arXiv:cond-mat/0403409), while its gaps are usually too narrow, and its spin splittings have had only one test against measurement (Sakano et al., arXiv:1205.3005)."}, "notes": ["The bands, and so the gap, were made self-consistent with spin–orbit coupling, with no atom moved.", "The crystal has an inversion, which with time reversal keeps every level twofold, so no band's spins are split.", "Coordinates of k are in the reciprocal axes of the conventional cell."], "caution": "The crystal's structure or ground state is in some doubt; see the notes after the results.", "values": {"r²SCAN_gap_without_the_coupling_eV": 0.16, "r²SCAN_gap_with_the_coupling_eV": 0.12, "valence_top_at": "zone-boundary point k = (1, 0, 0)", "conduction_bottom_at": "zone-boundary point k = (0.5, 0.5, −0.5)", "valence_spin_splitting_meV": 0, "valence_spin_splitting_coefficient_α_eV_Å": 0, "conduction_spin_splitting_meV": 0, "conduction_spin_splitting_coefficient_α_eV_Å": 0}, "structure": {"cell": {"a": 15.241, "b": 4.433, "c": 11.533, "beta": 123.96}, "sites": [["In", "4i", 0.217, 0, 0.6023], ["Sn", "4i", 0.4007, 0, 0.0739], ["Te", "2a", 0, 0, 0], ["Te", "4i", 0.1829, 0, 0.812], ["Te", "4i", 0.3965, 0, 0.5833]], "relaxed_in": "r²SCAN+rVV10", "starting_structure": "a calculated one from the Alexandria database"}, "ground_state": {"method": "r²SCAN+rVV10", "program": "dft", "energy_above_hull_meV_per_atom": 98, "magnetic_order": "none"}, "notes_on_the_results": {"notes": ["Without the coupling, neither edge is a threefold level that lies clear of the other bands, so no split-off energy is given.", "The remaining notes are on the crystal's structure and ground state.", "In r²SCAN+rVV10, a gap as narrow as this crystal's is often half the real one, or less."]}, "run_times": {"this_property": ["r²SCAN single point, 2 runs (9 atoms): 9 s (30 k-points) and 18 s (120 k-points) on 4 vCPUs (AMD EPYC).", "r²SCAN single point with band energies, 2 runs (9 atoms, 81 k-points): 8 s (bands at 58 k-points) and 15 s (bands at 132 k-points) on 16 vCPUs (AMD EPYC).", "r²SCAN single point with band energies (9 atoms, 81 k-points, bands at 22 k-points): 15 s on 4 vCPUs (AMD EPYC).", "r²SCAN+SOC single point with band energies (9 atoms, 48 k-points, with a search for the band edges over many further k-points): 18 s on 16 vCPUs (AMD EPYC).", "Together these used 14 vCPU-minutes."]}}